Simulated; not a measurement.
{"formula": "Li2CaTa2O7", "space_group": "Cmcm", "property": "lattice thermal conductivity", "of": {"temperature_K": 300}, "method": {"name": "harmonic phonons by finite displacements in r²SCAN", "program": "Our DFT code for the forces and phonopy 4.13 for the interpolation, with our own scripts for the force constants and sums", "known_error": "In our tests of r²SCAN, 11 of 136 crystals with a measured structure had an imaginary mode, and in 7 crystals whose lowest mode was at 20i to 73i cm⁻¹, VASP's lay within 9 cm⁻¹ of it."}, "notes": ["The values leave out spin–orbit coupling.", "The remaining notes are on the crystal's structure and ground state.", "A real form can lie above another if it is made at high pressure or temperature. DFT can also misrank two forms, as r²SCAN puts rutile above anatase, and hcp Co above bcc.", "In a wide-gap oxide of Ti, V, Nb, Ta, Mo or W, the gap in r²SCAN is typically 0 to 15% below the measured edge of absorption, by our tests."], "caution": "Some of these results are doubtful; see the notes after them.", "values": {"conductivity_W_per_m_K": null}, "structure": {"cell": {"a": 18.077, "b": 5.511, "c": 5.529}, "sites": [["Li", "8e", 0.237, 0, 0], ["Ca", "4c", 0, 0.2499, 0.25], ["Ta", "8g", 0.1127, 0.7461, 0.25], ["O", "4c", 0, 0.8312, 0.25], ["O", "8e", 0.1198, 0, 0], ["O", "8e", 0.4158, 0, 0], ["O", "8g", 0.2147, 0.6961, 0.25]], "relaxed_in": "r²SCAN", "starting_structure": "a calculated one from the Materials Project"}, "ground_state": {"method": "r²SCAN", "program": "our DFT code", "energy_above_hull_meV_per_atom": 6, "magnetic_order": "none"}, "notes_on_the_results": {"notes": ["No conductivity was calculated, since the Boltzmann equation needs every phonon to be real.", "There are imaginary modes at 2 of the 6 wavevectors that were calculated. The lowest calculated mode is 99i cm⁻¹ at Γ. It has 74% of its kinetic energy on O and 25% on Ca. O moves furthest. So the crystal would distort at 0 K, unless zero-point motion prevents it. Heat can make such a structure stable, which harmonic phonons can't show.", "The remaining notes are on the crystal's structure and ground state.", "The crystal lies 6 meV per atom above another structure of this formula, one from the Materials Project in space group Pnma."]}, "run_times": {"this_property": ["Our DFT code, r²SCAN single point (24 atoms, 96 k-points): 30 s on 4 vCPUs (AMD EPYC).", "Our DFT code, r²SCAN single point, 95 runs: from 9 s (24 atoms, 96 k-points) to 43 s (48 atoms, 48 k-points) on 16 vCPUs (AMD EPYC), summing to 43 min.", "Our DFT code, r²SCAN DFPT permittivity and Born charges with their ground state (24 atoms, 36 k-points, further k-points of its own for the field's response): 23 s on 16 vCPUs (AMD EPYC).", "phonopy, phonon spectrum and thermal properties from given force constants (24 atoms): 7 s on 4 vCPUs (AMD EPYC).", "phonopy, phonon density of states from given force constants (24 atoms): 3 s on 4 vCPUs (AMD EPYC).", "Together these used 12 vCPU-hours."]}}